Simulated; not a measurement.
{"formula": "Rb3NaCd2F9", "space_group": "P-3m1", "property": "band gap", "method": {"name": "HSE06, without phonons or spin–orbit coupling", "program": "dft", "known_error": "In our tests HSE06 and r²SCAN disagreed on which magnets are half-metals, as on Co₂MnSi and Co₂FeSi, and we have no test of one spin's gap against measurement."}, "notes": ["HSE06 exaggerates a metal's splitting of the spins, and can make a half-metal of one that really has no such gap, or no moments.", "The calculation keeps the crystal's symmetry, so it could miss a gap that needs orbitals or charges to order, or atoms to pair.", "The remaining notes are on the crystal's structure and ground state.", "Without a U, r²SCAN can turn an insulating oxide or halide with moments into a metal.", "r²SCAN can give a metal moments that are too large, or that the real one lacks, and can choose the wrong order."], "caution": "The crystal's structure or ground state is in some doubt; see the notes after the results.", "values": {"band_gap_eV": 0.0, "gap_of_one_spin_eV": 6.87, "sizes_of_the_largest_moments_within_atomic_spheres_μB": {"Cd": 0.12, "F": 0.11}}, "structure": {"cell": {"a": 6.16, "c": 7.585}, "sites": [["Rb", "1a", 0, 0, 0], ["Rb", "2d", "1/3", "2/3", 0.3494], ["Na", "1b", 0, 0, 0.5], ["Cd", "2d", "1/3", "2/3", 0.8325], ["F", "3e", 0.5, 0, 0], ["F", "6i", 0.1682, 0.8318, 0.6745]], "relaxed_in": "r²SCAN", "starting_structure": "a calculated one from the Alexandria database"}, "ground_state": {"method": "r²SCAN", "program": "dft", "energy_above_hull_meV_per_atom": 0, "band_gap_eV": 0.0, "magnetic_order": "ferromagnetic", "kind_of_order_is_decided_in_this_method": false}, "notes_on_the_results": {"notes": ["It is a half-metal in HSE06: the majority spin has a gap of 6.87 eV, with the Fermi level about 0.8 eV above the gap's lower edge.", "In r²SCAN it is a half-metal too.", "The remaining notes are on the crystal's structure and ground state.", "The magnetic order is undecided, since a rougher run with opposed spins, which are slight within the atomic spheres, ended near or below parallel spins and wasn't followed up.", "The ground state's Fermi level lies about 0.2 eV below a gap of about 5.1 eV, with 1 hole between them for every 15 atoms."]}, "run_times": {"this_property": ["HSE06 single point with band energies (15 atoms, 72 k-points, bands at 1 k-point, spin-polarised): 30 s on 16 vCPUs (AMD EPYC)."]}}